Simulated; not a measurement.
{"fragment": "SiHCl3", "formula": "SiHCl3", "covered_by": "F*, 12 in the cell, or 12.3 a nm²", "face": "CsCl-type RuSi(110)", "about": "Part of a network of reactions for the thermal atomic layer deposition of RuSi on itself. The slab was cut from the crystal at rev-vdW-DF2's lattice (a = 2.931 Å), and is 6.3 Å thick, with its lowest 50% of atoms held and Ru and Si outermost. In rev-vdW-DF2 it had the lowest surface energy of 8 endings of 5 low-index faces that aren't polar, each in its smallest cell, at chemical potentials midway between those of the film's equilibria with its two neighbouring solids. In rev-vdW-DF2's tests of this slab with Cl, CO and an adatom, a finer k-mesh than the energies' moved an energy of adsorption by up to 0.03 eV (1.5%), a wider cell (where the site was the same) by 0.02 eV (1.1%), and more held layers by 0.04 eV (2.2%), where the percentages are of those energies' mean size. The film is taken to be this form of the crystal, though it may grow in another, or be amorphous.", "method": "Plane-wave PAW DFT in our DFT code. rev-vdW-DF2 made the structures and vibrations, from starts that learned potentials proposed, and r²SCAN+rVV10, optB88-vdW and RPBE are single points on those structures. optB88-vdW is close kin to rev-vdW-DF2, so their agreement shows little. RPBE has no dispersion, so it binds large fragments too weakly, to the slab and to each other. A star marks what is adsorbed. Energies are electronic, with no zero-point energy unless they say so. PET-MAD ran with D3 dispersion. The slab is Ru32Si32, with its lowest 32 atoms held, in a cell of 0.97 nm² by 25 Å, with a dipole correction. Its k-mesh is 2×2 shifted for structures and 3×3 for energies, which are extrapolated from a Gaussian smearing of 0.2 eV. Each energy had a search for lower electronic states. rev-vdW-DF2's also tested for a magnet, and the other methods have spin only where it found one. In a bond or a structure the slab's atoms are marked (s) and the layer's (l), and z is from the slab's highest atom under the layer alone. Atoms count as bonded within 1.22 times the sum of their covalent radii plus 0.1 Å, and hollows of different stacking aren't told apart. Wavenumbers are with the slab held still, so by the reduced mass the stretch of a bond to one of its atoms is too low, by up to about half where that atom is much the lighter. The layer is held still too, so the stretch of a heavy atom's bond to one of its light atoms can be several times too low. The layer's copies are spectators, and whatever the equation names is added to them. Every structure has that same count, which stay whole on the slab but are arranged anew, and its energy is taken against the layer alone, as its own search arranged it, which needn't be the lowest way. What is added can squeeze the spectators into the rest of a small cell, which can cost more than on a wide face at this coverage. Only a metal atom that is added, bare or in a complex, may bond to spectators, and not if one of its ligands is their like. Any other bond to one counts as another species, and so as another step. Whether such a layer would form, or last at a process's temperature, isn't tested here.", "the_layer_alone_in_rev-vdW-DF2": {"copies_by_their_bonds": {"F to 1 Si": 10, "F to 1 Ru and 1 Si": 2}, "it_rebuilds_the_face": "It moves atoms of the slab by up to about 1.7 Å."}, "known_errors": ["Against 9 binding energies of H, O and small molecules on Ru, Rh and Ir, derived from measurements, the mean absolute error was 0.33 eV (29% of the mean size) in rev-vdW-DF2, 0.49 (43%) in r²SCAN+rVV10, 0.33 (29%) in optB88-vdW and 0.29 (25%) in RPBE. In rev-vdW-DF2, all of them were too strong. RPBE's error is mostly that of NH₃ and two alkanes, which it binds too weakly or not at all. In rev-vdW-DF2, 7 differences between them of over 0.2 eV (0.61 on average) were 25% off, and 100% had the right sign. So rev-vdW-DF2 missed our pass mark (0.2 eV and 25%, with differences under 50% off and 85% right in sign). Trends between faces are barely tested. No measured case had a halogen, a precursor or a large ligand, or was on Mo or a compound.", "That check is of clean faces. Among spectators only two values were checked, water's binding among O on Ru and CO's barrier to burning among O on Rh (with 0.44 of a layer, against the measured 0.5), and the mean absolute error was 0.18 eV (20% of the mean size) in rev-vdW-DF2, 0.33 (37%) in r²SCAN+rVV10, 0.18 (21%) in optB88-vdW and 0.27 (30%) in RPBE. These are too few for a pass.", "A lower arrangement may exist. A fragment that is no step's reactant has seldom had such a start.", "Of 161 random states and tops on covered faces, a search twice as long from another seed found one lower by over 0.1 eV for 29 (18%), by 1.12 eV at most, and only a higher one for 25. It found one for 1 of the 2 that had none.", "In 14 random cases with no spin in the narrower cells, VASP's r²SCAN+rVV10 gave the saddles' heights over their two ends within 0.008 eV of this program's on average (1.0% of their mean size), and 0.04 eV at worst."], "search": "The learned potential PET-MAD relaxed 112 starts, and then 128 changes to the lowest. The starts brought the free molecule down onto the layer or into a hole in it, or took its poses from the clean face, so a lower form may lie behind a barrier. Some were set aside, as it bonded to a spectator (4 starts); a spectator rose out of contact with the slab (2 starts); one of the slab's atoms left its site (2 starts); two spectators came within bonding distance (1 start). Another learned potential relaxed the lowest again. DFT relaxed 4 of the proposed structures.", "reaction": "SiHCl3(g) → SiHCl3*", "its_energy_eV": {"covered": {"rev-vdW-DF2": -0.43, "r²SCAN+rVV10": -0.49, "optB88-vdW": -0.59, "RPBE": 0.23, "range": "0.82 eV, 189% of their mean size (0.16 eV without RPBE)", "signs": "differ, but only by RPBE's"}}, "in_rev-vdW-DF2": {"bonded": "it lies clear of the slab", "bonds_to_the_slab_Å": "none, and the nearest contact is 3.51 Å", "own_bonds_Å": {"Cl1–Si2": 2.04, "Si2–H3": 1.47, "Si2–Cl4": 2.08, "Si2–Cl5": 2.04}, "bader_charge_e": 0.05, "bader_charges_e": {"Cl1": -0.72, "Si2": 2.8, "H3": -0.6, "Cl4": -0.72, "Cl5": -0.72}, "work_function_eV": {"the_layer_alone": 6.86, "with_it": 6.7}, "wavenumbers_cm-1": "18 22 31 39 47 55 164 168 236 461 547 581 767 773 2249", "to_the_nearest_spectators_Å": ["H3–F(l) 2.68", "Si2–F(l) 3.20", "Cl4–F(l) 3.21"], "structure_Å": "Cl1 0.00 0.00 4.54; Si2 -1.53 0.05 3.20; H3 -1.55 -1.19 2.40; Cl4 -1.20 1.66 1.94; Cl5 -3.30 0.34 4.16; F(l) -0.92 -2.29 0.04; F(l) -3.71 -0.18 0.87; F(l) 0.19 3.86 0.05"}, "notes": ["So that value says nothing of the layer's effect, and isn't given."], "notes_on_the_results": {"doubts": ["SiHCl3*, with the layer, moves an atom of the slab by about 2.16 Å, so it doesn't simply lie on the face as that was cut."]}, "run_times": ["a search for a fragment's layers with the learned potential PET-MAD (84 atoms): 1,757 s on 16 vCPUs (AMD EPYC).", "anneals by molecular dynamics, and relaxations with a learned potential, and not DFT (76 atoms): 115 s on one shared H100.", "relaxations with a learned potential, and not DFT, 2 runs (76 to 81 atoms): 2 to 3 s each on one shared H100.", "rev-vdW-DF2 relaxation of a slab in our DFT code, 9 runs (76 to 81 atoms): 64 to 202 s each on 16 vCPUs (AMD EPYC, Intel Xeon).", "rev-vdW-DF2 single point on a slab in our DFT code, with a search for lower electronic states, 6 runs (76 to 81 atoms): 28 to 651 s each on 16 vCPUs (AMD EPYC, Intel Xeon).", "a search for a fragment's poses with the learned potential PET-MAD (69 atoms): 406 s on 16 vCPUs (AMD EPYC).", "a search for a fragment's poses among spectators with the learned potential PET-MAD (81 atoms): 635 s on 16 vCPUs (AMD EPYC).", "r²SCAN+rVV10 single point on a slab in our DFT code, with a search for lower electronic states, 3 runs (76 to 81 atoms): 136 to 237 s each on 16 vCPUs (AMD EPYC, Intel Xeon).", "optB88-vdW single point on a slab in our DFT code, with a search for lower electronic states, 3 runs (76 to 81 atoms): 36 to 108 s each on 16 vCPUs (AMD EPYC, Intel Xeon).", "RPBE single point on a slab in our DFT code, with a search for lower electronic states, 3 runs (76 to 81 atoms): 21 to 36 s each on 16 vCPUs (AMD EPYC, Intel Xeon).", "rev-vdW-DF2 force constants of an adsorbate by finite differences in our DFT code (81 atoms): 415 s on 16 vCPUs (AMD EPYC)."]}